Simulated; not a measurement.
{"formula": "NaAlSiS4", "space_group": "Cmcm", "property": "spin–orbit splittings at the band edges", "method": {"name": "r²SCAN with spin–orbit coupling", "program": "dft", "known_error": "In our tests on 11 semiconductors with no atom heavier than tellurium, r²SCAN's split-off energies were typically 5% under the measured ones (in Carrier and Wei, arXiv:cond-mat/0403409), while its gaps are usually too narrow, and its spin splittings have had only one test against measurement (Sakano et al., arXiv:1205.3005)."}, "notes": ["The bands, and so the gap, were made self-consistent with spin–orbit coupling, with no atom moved.", "The crystal has an inversion, which with time reversal keeps every level twofold, so no band's spins are split.", "Coordinates of k are in the reciprocal axes of the conventional cell.", "The remaining notes are on the crystal's structure and ground state.", "The gap in r²SCAN is typically 20 to 30% too narrow, by our tests."], "caution": "The crystal's structure or ground state is in some doubt; see the notes after the results.", "values": {"r²SCAN_gap_without_the_coupling_eV": 2.85, "r²SCAN_gap_with_the_coupling_eV": 2.85, "valence_top_at": "zone-boundary point k = (0, 1, 0)", "conduction_bottom_at": "Γ", "valence_spin_splitting_meV": 0, "valence_spin_splitting_coefficient_α_eV_Å": 0, "conduction_spin_splitting_meV": 0, "conduction_spin_splitting_coefficient_α_eV_Å": 0}, "structure": {"cell": {"a": 7.752, "b": 11.313, "c": 7.083}, "sites": [["Na", "4a", 0, 0, 0], ["Al", "4c", 0, 0.3714, 0.25], ["Si", "4c", 0, 0.6322, 0.25], ["S", "8f", 0, 0.2538, 0.5099], ["S", "8g", 0.2104, 0.51, 0.25]], "relaxed_in": "r²SCAN", "starting_structure": "a calculated one from the Alexandria database"}, "ground_state": {"method": "r²SCAN", "program": "dft", "energy_above_hull_meV_per_atom": 44, "magnetic_order": "none"}, "notes_on_the_results": {"notes": ["Without the coupling, neither edge is a threefold level that lies clear of the other bands, so no split-off energy is given.", "The remaining notes are on the crystal's structure and ground state.", "The crystal lies 44 meV per atom above another structure of this formula, one from our own calculations in space group P4/nbm."]}, "run_times": {"this_property": ["r²SCAN+SOC single point with band energies (14 atoms, 36 k-points, with a search for the band edges over many further k-points): 10 s on 16 vCPUs (Intel Xeon)."]}}